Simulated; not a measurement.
{"formula": "HfNbSb", "space_group": "Pmmn", "property": "plasma frequency and Fermi velocity", "method": {"name": "r²SCAN", "program": "The DFT code and BoltzTraP2 26.3.1", "known_error": "In our tests on 28 metals, its plasma frequencies missed the measured ones by 13% in the median and were mostly too high, most of all in the magnets Fe and FeSn, at 1.7 and 2.6 times the measured."}, "notes": ["BoltzTraP2 interpolated the bands from 1859 irreducible k-points. The sums over the Fermi surface are at 300 K, without spin–orbit coupling. The plasma frequency is Drude's, unscreened. All electrons are taken to have one mean free path λ, which isn't calculated. Correlations that make electrons heavier are left out."], "caution": "The crystal's structure or ground state is in some doubt; see the notes after the results.", "values": {"plasma_frequency_eV": 2.54, "rms_fermi_velocity_1e5_m_per_s": 3.68, "resistivity_times_mean_free_path_1e-16_ohm_m2": 30.7, "lowest_plasma_frequency_eV": 2.02, "highest_plasma_frequency_eV": 2.85, "resistivity_times_mean_free_path_along_best_axis_1e-16_ohm_m2": 24.7, "resistivity_times_mean_free_path_along_worst_axis_1e-16_ohm_m2": 43.7}, "structure": {"origin_choice": 2, "cell": {"a": 3.68, "b": 4.412, "c": 7.596}, "sites": [["Hf", "2a", 0.25, 0.25, 0.1507], ["Nb", "2b", 0.25, 0.75, 0.5122], ["Sb", "2a", 0.25, 0.25, 0.7725]], "relaxed_in": "r²SCAN", "starting_structure": "a calculated one from the Alexandria database"}, "ground_state": {"method": "r²SCAN", "program": "dft", "energy_above_hull_meV_per_atom": 20, "magnetic_order": "none"}, "notes_on_the_results": {"notes": ["The plasma frequency is 2.85 eV along b, 2.67 along a and 2.02 along c, with a root mean square of 2.54. On their own k-mesh, these sums have 0.38 states per eV and atom at the Fermi level.", "The resistivity times λ is 24.7 × 10⁻¹⁶ Ω m² along b, 29.2 along a and 43.7 along c, with a harmonic mean of 30.7.", "The remaining notes are on the crystal's structure and ground state.", "The crystal lies 20 meV per atom above another structure of this formula, one built by analogy with a form of HfNbP, in space group Pnma."]}, "run_times": {"this_property": ["r²SCAN single point with band energies (6 atoms, 378 k-points, bands at 117 k-points): 32 s on 4 vCPUs (Intel Xeon).", "r²SCAN single point with band energies, 6 runs (6 atoms, 378 k-points): from 4 s (bands at 288 k-points) to 22 s (bands at 1,859 k-points) on 16 vCPUs, summing to 90 s.", "BoltzTraP2, band interpolation and Boltzmann transport, 4 runs (6 atoms, 7 bands): from 3 s (117 irreducible k-points) to 16 s (1,859 irreducible k-points) on 4 vCPUs (Intel Xeon), summing to 28 s.", "Together these used 28 vCPU-minutes."]}}